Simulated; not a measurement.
{"subject": "Diffusion of one P adatom on W(211)", "series": ["Adatoms on W(211), in which the adatom changes", "P adatoms on metals' bcc (211) faces, in which the substrate's metal changes"], "substrate": "The cell has W₈₄ and one adatom, in 10.93 × 13.38 Å at 90°, and is 23.1 Å high. It was cut from the bcc crystal (a = 3.154 Å in PBEsol), with close-packed rows along x, and its lowest 36 atoms are held. The clean slab was relaxed in each semilocal method, also from one random shake, which found nothing lower by over 0.02 eV. No other reconstruction was tried, whatever the real face does.", "method": {"PBEsol": "Plane-wave PAW in the DFT code, with a cutoff of 420 eV (the middle of a smooth one), 3 × 3 k-points centred on Γ, Gaussian smearing of 0.15 eV extrapolated to zero, and a dipole correction. Sites and saddles were run without spin, unless a test of each found a lower magnetic state. Each site and saddle is converged to 0.03 eV/Å on DFT's own forces, and each saddle's DFT curvature along its path is negative or nearly zero, unless a doubt says otherwise. Forces had an SCF tolerance of 1e-6 eV an atom, which is looser than the default. Each energy had the default, and the program's search for lower electronic states. In a magnetic slab that search keeps the order of the slab's moments.", "r²SCAN+rVV10": "Converged in the same way at its own lattice constant (+0.2%), with a cutoff of 450 eV. Its points began at PBEsol's, and it had no search of its own for other sites or paths.", "RPBE": "Converged in the same way at its own lattice constant (+1.4%), with a cutoff of 420 eV. Its points began at PBEsol's, and it had no search of its own for other sites or paths.", "search": "The learned potential PET-MAD-S v1.6.0, corrected to this case's 17 PBEsol points, proposed the structures. From 9 unlike places it found 1 site and traced 2 paths between sites. Exchange with the surface's atoms isn't covered. Every energy here is DFT's, but which sites a saddle joins, and the stability of each point in other directions, rest on that corrected potential.", "left_out": "The energies have no zero-point or thermal part, and no spin–orbit coupling. The cell is neutral, and the surface has no defects but those named."}, "known_errors": ["Against 87 measured barriers on flat faces, mostly of metals, r²SCAN+rVV10's median error is 26% (0.08 eV), more often too high than too low, which misses our mark of 20%. Between cases that share an adatom or a substrate and differ by over 0.1 eV, it has the right order in 169 of 186 pairs, with a mean error of 47% of the mean difference. The measurements have errors too, and those of different laboratories sometimes differ severalfold. On the 67 that all three have, the median errors are 25% in r²SCAN+rVV10, 26% in PBEsol and 19% in RPBE.", "Against 26 measured adsorption energies of metal atoms, nearly all on metals, r²SCAN+rVV10's median error is 26% (0.53 eV; always guessing the measured median gives 15%), and it binds too strongly in 21. That misses our mark of 10%.", "A harder search from other starts, begun on another potential, was made for 24 random cases of this sort. It changed none of 31 barriers by over 0.03 eV, and 2 more had a value in only one of the searches. Rearranged structures are only met by chance, and it met one over 0.1 eV below the usual search's lowest in 1 of those cases. In one its lowest site was 1.6 eV (20%) higher.", "In 15 random cases on flat metals, two more layers with a finer k-mesh and more vacuum changed barriers by a mean of 0.01 eV (2% of their mean size) and at most 0.03 eV, and adsorption energies by a mean of 0.04 eV (1% or less of their mean size) and at most 0.14 eV. In 1 case the larger cell gave no barrier. In one more the two cells' lowest sites were unlike structures, 2.8 eV apart.", "In 11 random cases on flat metals, a wider cell changed barriers by a mean of 0.01 eV (3% of their mean size) and at most 0.07 eV, and adsorption energies by a mean of 0.04 eV (1% of their mean size) and at most 0.11 eV. In one more the two cells' lowest sites were unlike structures, 1.1 eV apart."], "meanings": "An adsorption energy is from the clean slab and the free atom, and is negative where the atom binds. A barrier for hopping is the highest saddle on the lowest route that was found from the adatom's lowest site to a copy of it, less that site's energy. A structure counts as rearranged, and not as a site, if an atom of the slab has left its place, or if the adatom lies over 2 Å below where it would touch the slab from above (by covalent radii).", "doubts": ["Some of these results are doubtful; see the notes after them."], "energies_eV": {"barrier for hopping, in the easiest direction": {"PBEsol": 0.607, "r²SCAN+rVV10": 0.652, "RPBE": 0.584}, "barrier for hopping, in any other direction": {"PBEsol": 1.237, "r²SCAN+rVV10": 1.153, "RPBE": 0.963}, "adsorption energy": {"PBEsol": -6.488, "r²SCAN+rVV10": -6.231, "RPBE": -5.54}}, "agreement_between_methods": ["The barrier for hopping spans 0.068 eV among these 3 methods, or 11% of their mean size.", "The adsorption energy spans 0.948 eV among these 3 methods, or 16% of their mean size.", "They agree on the sign of each energy that more than one of them gives."], "rates_per_second": {"about": "At 25, 100, 250 and 400 °C, for crossing one copy of that saddle from the site that its barrier counts from, by transition-state theory with no tunnelling or recrossing. Every method takes PBEsol's prefactors, which treat the adatom alone, on a held slab, as a quantum harmonic oscillator. The prefactors haven't been checked against measurements, and an error of 0.1 eV in a barrier changes a rate 49-fold at 25 °C and 5.6-fold at 400 °C.", "hopping, in the easiest direction": {"prefactor": "6.8e12, 6.7e12, 6.6e12, 6.5e12 (from vibrations of 4.8, 8.4 and 9.1 THz at the site, and 5.9 and 9.6 THz across the saddle)", "PBEsol": "3.7e2, 4.2e4, 9.3e6, 1.9e8", "r²SCAN+rVV10": "6.5e1, 1.0e4, 3.4e6, 8.6e7", "RPBE": "9.1e2, 8.6e4, 1.6e7, 2.8e8", "fastest_over_slowest": "14, 8.3, 4.5, 3.2"}, "hopping, in any other direction": {"prefactor": "4.3e12, 4.4e12, 4.4e12, 4.4e12 (from vibrations of 4.8, 8.4 and 9.1 THz at the site, and 7.2 and 11.5 THz across the saddle)", "PBEsol": "5.3e-9, 8.5e-5, 5.3e0, 2.4e3", "r²SCAN+rVV10": "1.4e-7, 1.2e-3, 3.4e1, 1.0e4", "RPBE": "2.3e-4, 4.3e-1, 2.3e3, 2.7e5", "fastest_over_slowest": "4.3e4, 5.0e3, 4.4e2, 1.1e2"}}, "routes_in_PBEsol": {"barrier for hopping, in the easiest direction": "The route runs along the close-packed rows. On the corrected potential the route has 1 move, of 2.7 Å, and advances by (-2.7, 0.0) Å.", "barrier for hopping, in any other direction": "The route runs across the close-packed rows. On the corrected potential the route has 1 move, of 4.5 Å, and advances by (0.0, -4.5) Å."}, "sites_and_saddles_in_PBEsol": {"lowest site": {"nearest_neighbours_A": "2 W at 2.48, 1 W at 2.52, 1 W at 2.60", "height_over_the_clean_slab's_outermost_atom_A": 1.0, "most_displaced_atom_of_the_slab": "W, by 0.10 Å", "adatom's_Bader_charge_e": -0.79, "adatom's_Hirshfeld_moment_muB": 0.0, "change_in_the_work_function_eV": 0.09, "atoms_around_the_adatom_A": "P 0.00 0.00 0.00; W -0.55 2.21 -0.98; W -0.55 -2.21 -0.98; W 1.28 0.00 -2.17; W -1.53 0.00 -2.10; W 2.22 -2.21 -0.99; W 2.22 2.21 -0.99; W 0.28 2.23 -3.40; W 0.28 -2.23 -3.40; W -3.26 2.25 -0.99; W -3.26 -2.25 -0.99"}, "saddle of the hop in the easiest direction": {"energy_over_the_lowest_site_eV": 0.607, "nearest_neighbours_A": "1 W at 2.43, 2 W at 2.53", "height_over_the_clean_slab's_outermost_atom_A": 1.18, "most_displaced_atom_of_the_slab": "W, by 0.15 Å", "adatom's_Bader_charge_e": -0.73, "adatom's_Hirshfeld_moment_muB": 0.0, "change_in_the_work_function_eV": 0.13, "adatom's_rough_share_of_the_motion_along_the_path": 0.93, "atoms_around_the_adatom_A": "P 0.00 0.00 0.00; W -0.25 0.00 -2.42; W 0.72 2.14 -1.13; W 0.72 -2.14 -1.13; W -2.02 2.19 -1.17; W -2.02 -2.19 -1.17; W 2.49 0.00 -2.32; W -3.01 0.00 -2.29"}, "saddle of the hop in another direction": {"energy_over_the_lowest_site_eV": 1.237, "nearest_neighbours_A": "1 W at 2.34, 1 W at 2.36", "height_over_the_clean_slab's_outermost_atom_A": 1.96, "most_displaced_atom_of_the_slab": "W, by 0.09 Å", "adatom's_Bader_charge_e": -0.64, "adatom's_Hirshfeld_moment_muB": 0.0, "change_in_the_work_function_eV": 0.25, "adatom's_rough_share_of_the_motion_along_the_path": 0.99, "atoms_around_the_adatom_A": "P 0.00 0.00 0.00; W 1.37 0.00 -1.89; W -1.42 0.00 -1.88; W 0.36 -2.22 -3.06; W 0.36 2.22 -3.06; W -0.55 0.00 -4.35"}}, "clean_surface": {"work_function_eV": {"PBEsol": 4.35, "r²SCAN+rVV10": 4.4, "RPBE": 4.12}, "top_layer's_d_band_centre_from_the_Fermi_level_eV": {"PBEsol": {"W": -0.02}}, "largest_Hirshfeld_moment_of_an_atom_muB": {"PBEsol": 0.0, "r²SCAN+rVV10": 0.44, "RPBE": 0.0}}, "free_atom": {"moment_muB": {"PBEsol": 3.0, "r²SCAN+rVV10": 3.0, "RPBE": 3.0}}, "notes_on_the_results": {"doubts": ["For the lowest site, saddle of the hop in the easiest direction, saddle of the hop in another direction and clean slab, the program warned in r²SCAN+rVV10 that it couldn't confirm the electronic state as the lowest.", "The clean slab is magnetic in r²SCAN+rVV10 (up to 0.44 μB on an atom), but not in PBEsol and RPBE. That magnetism may be an error of the functional, which its values then carry."]}, "run_times": ["r²SCAN+rVV10 relaxation of a bulk metal in the DFT code (1 atoms): 9 s on 8 vCPUs (AMD EPYC).", "r²SCAN+rVV10 relaxation of a clean slab (84 atoms): 4,214 s on 16 vCPUs (AMD EPYC).", "PBEsol relaxation of a bulk metal in the DFT code (1 atoms): 8 s on 8 vCPUs (AMD EPYC).", "PBEsol relaxation of a clean slab, 2 runs (84 atoms): 179 to 301 s each on 16 vCPUs (AMD EPYC).", "search for sites and paths on the learned potential PET-MAD-S v1.6.0 (85 atoms): 174 s on 8 vCPUs (AMD EPYC).", "PBEsol single points that steer the search in the DFT code, 3 runs (85 atoms): 12 to 17 s each on one H100.", "search for sites and paths on the learned potential PET-MAD-S v1.6.0, corrected to the DFT points so far, 2 runs (85 atoms): 306 to 687 s each on 8 vCPUs (AMD EPYC, Intel Xeon).", "PBEsol points that settle a minimum, and its search for lower states, in the DFT code (85 atoms): 49 s on one H100.", "PBEsol points that settle a saddle, and its search for lower states, in the DFT code, 2 runs (85 atoms): 38 to 45 s each on one H100.", "PBEsol single point of a clean slab, with the search for lower states, in the DFT code (84 atoms): 324 s on 16 vCPUs (AMD EPYC).", "PBEsol states of a free atom in the DFT code (1 atoms): 12 s on 8 vCPUs (AMD EPYC).", "PBEsol single points for the adatom's vibrations in the DFT code, 3 runs (85 atoms): 22 to 24 s each on one H100.", "r²SCAN+rVV10 single point of a clean slab, with the search for lower states, in the DFT code (84 atoms): 3,521 s on 16 vCPUs (AMD EPYC).", "r²SCAN+rVV10 states of a free atom in the DFT code (1 atoms): 36 s on 8 vCPUs (AMD EPYC).", "r²SCAN+rVV10 points that settle a minimum, and its search for lower states, in the DFT code (85 atoms): 98 s on one H100.", "r²SCAN+rVV10 points that settle a saddle, and its search for lower states, in the DFT code, 2 runs (85 atoms): 116 to 165 s each on one H100.", "RPBE relaxation of a bulk metal in the DFT code (1 atoms): 7 s on 8 vCPUs (AMD EPYC).", "RPBE relaxation of a clean slab, 2 runs (84 atoms): 270 to 388 s each on 16 vCPUs (AMD EPYC).", "RPBE single point of a clean slab, with the search for lower states, in the DFT code (84 atoms): 469 s on 16 vCPUs (AMD EPYC).", "RPBE states of a free atom in the DFT code (1 atoms): 13 s on 8 vCPUs (AMD EPYC).", "RPBE points that settle a minimum, and its search for lower states, in the DFT code (85 atoms): 33 s on one H100.", "RPBE points that settle a saddle, and its search for lower states, in the DFT code, 2 runs (85 atoms): 37 to 41 s each on one H100."]}